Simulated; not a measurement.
{"formula": "YFeNi4", "space_group": "Cmmm", "property": "surface energy and work function", "of": {"face": "(1 1 0)", "terminations": ["Ni, with FeNi at 0.70 Å beneath it as cut", "YNi, with Ni at 1.43 Å beneath it as cut"]}, "method": {"name": "r²SCAN on a slab", "program": "dft", "known_error": "In our r²SCAN tests on four faces of Fe and Ni, work functions were 0.25 to 1.0 eV too low, and Fe's mean surface energy matched measurement; other magnets' are untested."}, "notes": ["The slab was started in the crystal's magnetic order, and no other was tried at the face.", "The surface stress is rough: in our test on one face of a metal, it went from 0.8 to 1.9 N/m with the mesh and the thickness.", "The moments are sizes, for each element's outermost atoms, however deep those lie. Each is within a sphere whose radius is about 0.4 of its atom's shortest bond, so a change in that bond at the face changes the value by that alone.", "The cut breaks 26.1 Y–Ni (2.78 to 3.12 Å), 20.9 Ni–Ni (2.44 to 2.86 Å), 10.5 Y–Fe (3.18 Å) and 5.2 Fe–Ni (2.42 Å) bonds per nm², for the two new faces together.", "The slab's two sides differ, so its energy and stress are their means, and any pair of numbers is in the order of the terminations.", "The slab is bare and stoichiometric. A learned potential (PET-OMat) chose its cut and starting positions, from which r²SCAN relaxed it, with its middle held. A reconstruction may have been missed, and no other thickness was tried.", "The remaining notes are on the crystal's structure and ground state.", "r²SCAN can give a metal moments that are too large, or that the real one lacks, and can choose the wrong order."], "caution": "The crystal's structure or ground state is in some doubt; see the notes after the results.", "structure": {"cell": {"a": 4.983, "b": 8.292, "c": 3.956}, "sites": [["Y", "2a", 0, 0, 0], ["Fe", "2c", 0.5, 0, 0.5], ["Ni", "4f", 0.25, 0.25, 0.5], ["Ni", "4i", 0, 0.3352, 0]], "relaxed_in": "r²SCAN", "starting_structure": "a guess, made by putting other elements into another crystal's structure, and relaxing or resizing it with learned potentials", "slab": {"atoms": 18, "thickness_A": 12.8, "surface_cell": {"a": 3.96, "b": 4.84, "gamma": 90.0}}}, "values": {"mean_surface_energy_J_per_m2": 2.01, "work_function_eV": [4.72, 3.4], "mean_tensile_surface_stress_averaged_over_directions_N_per_m": 1.5, "outer_atoms_move_out_from_slab_middle_A": [{"Ni": -0.17}, {"Y": -0.07, "Ni": -0.09}], "moment_within_spheres_of_topmost_atoms_μB": [{"Ni": 0.82, "Fe": 3.16}, {"Ni": 0.51, "Fe": 2.92}], "their_moment_within_spheres_in_the_crystal_μB": [{"Ni": 0.49, "Fe": 2.97}, {"Ni": 0.56, "Fe": 2.97}]}, "ground_state": {"method": "r²SCAN", "program": "dft", "energy_above_hull_meV_per_atom": 0, "magnetic_order": "ferromagnetic"}, "notes_on_the_results": {"notes": ["The remaining notes are on the crystal's structure and ground state.", "Learned potentials relaxed some other structures of this formula and put them higher, and DFT didn't calculate them, so one may still be lower."]}, "run_times": {"this_property": ["The learned potential PET-OMat, first guess at the structure, which DFT may not use (6 atoms): 7 s on 4 vCPUs (AMD EPYC).", "The learned potential PET-OMat, screening and relaxations of candidate slabs, 3 runs (at most 96 atoms): from 35 s (1 face) to 2.4 min (12 faces) on 16 vCPUs (AMD EPYC), summing to 4.0 min.", "r²SCAN relaxation in a fixed cell, 3 runs (18 atoms, spin-polarised, cell with vacuum): from 57 s (80 k-points, 4 steps) to 2.5 min (80 k-points, 5 steps) on 16 vCPUs, summing to 4.6 min.", "r²SCAN single point, 6 runs (spin-polarised): from 15 s (6 atoms, 2,448 k-points) to 84 s (18 atoms, 168 k-points, cell with vacuum) on 16 vCPUs (AMD EPYC), summing to 4.0 min.", "Together these used 3.4 vCPU-hours.", "These runs were for 3 cuts of its faces together."]}}